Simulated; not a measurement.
{"formula": "Ti2CrNiIr2Al2", "space_group": "P-4m2", "property": "Mössbauer parameters", "of": {"nucleus": "193Ir"}, "method": {"name": "r²SCAN", "program": "dft", "known_error": "These runs use the DFT code's usual PAW data, as the ground state did."}, "notes": ["The hyperfine field rests on the calculated magnetic order, leaves out its orbital and dipolar parts, which can be as large, and isn't given as a value. It has hardly been tested at this nucleus, and may be several times off.", "Spin–orbit coupling is left out, which can move the gradients at and beside Ir. In our tests it moved some heavy elements' by next to nothing, and Bi's in Bi₂Se₃ by over half.", "The gradients are those of the magnetic state, whose order, uneven filling of the orbitals or slight distortion can give a site a gradient or an asymmetry that the structure's symmetry forbids.", "The remaining notes are on the crystal's structure and ground state.", "r²SCAN can give a metal moments that are too large, or that the real one lacks, and can choose the wrong order."], "values": {"sites": {"Ir1": {"isomer_shift_mm_per_s": 0.99, "quadrupole_splitting_mm_per_s": 1.44, "Vzz_1e21_V_per_m2": 9.35, "asymmetry": 0, "Vzz_axis": "along c", "contact_hyperfine_field_T": null}, "Ir2": {"isomer_shift_mm_per_s": 1.13, "quadrupole_splitting_mm_per_s": -1.29, "Vzz_1e21_V_per_m2": -8.34, "asymmetry": 0, "Vzz_axis": "along c", "contact_hyperfine_field_T": null}}, "mean_isomer_shift_mm_per_s": 1.06}, "structure": {"cell": {"a": 4.263, "c": 6.046}, "sites": [["Ti", "2g", 0, 0.5, 0.251], ["Cr", "1a", 0, 0, 0], ["Ni", "1c", 0.5, 0.5, 0.5], ["Ir", "1b", 0.5, 0.5, 0], ["Ir", "1d", 0, 0, 0.5], ["Al", "2g", 0, 0.5, 0.7436]], "relaxed_in": "r²SCAN", "starting_structure": "a calculated one from the Open Quantum Materials Database"}, "ground_state": {"method": "r²SCAN", "program": "dft", "energy_above_hull_meV_per_atom": 0, "magnetic_order": "ferrimagnetic"}, "notes_on_the_results": {"notes": ["The parameters are for atoms at rest. Velocities are for the γ ray of 73 keV. The splitting has the sign of eQVzz, for the ground level's tabulated quadrupole moment Q of +751 mb (Stone, IAEA, INDC(NDS)-0833, 2021). A site's number counts its element's sites in the structure's order.", "At Ir1 the calculation gives a contact hyperfine field of −56.4 T, counted as positive along the crystal's net spin moment.", "At Ir2 the calculation gives a contact hyperfine field of −51.1 T, counted as positive along the crystal's net spin moment.", "By Löwdin's projections in the DFT code, Ir1's d orbitals hold 8.03 electrons, and dxy + dx²−y² − (dxz + dyz)/2 − dz² is −0.05, with z along the axis of Vzz; Ir2's d orbitals hold 8.08 electrons, and dxy + dx²−y² − (dxz + dyz)/2 − dz² is +0.06, with z along the axis of Vzz. These counts move charge from anions to cations, so they compare only between sites with like neighbours, and to about 0.03 electron. A positive imbalance makes Vzz more positive, but uneven p orbitals, which aren't counted, often outweigh it.", "The isomer shift is against Ir metal, from the density at the nucleus by a straight line that is fitted to the measured shifts of 7 sites. So few sites make the known error itself unsure, and five of them are complex ions, which we calculated in salts of our own choice."]}, "run_times": {"this_property": ["r²SCAN single point with electric field gradients (8 atoms, 3,528 k-points, spin-polarised): 3.4 min on 4 vCPUs (Intel Xeon).", "r²SCAN single point with electric field gradients on a coarser k-mesh as a check (8 atoms, 1,694 k-points, spin-polarised): 72 s on 4 vCPUs (Intel Xeon).", "r²SCAN single point (8 atoms, 768 k-points, spin-polarised): 2.0 min on 4 vCPUs (AMD EPYC).", "Together these used 26 vCPU-minutes."]}}